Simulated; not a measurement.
{"formula": "Ru5Pt", "space_group": "P-62m", "property": "surface energy and work function", "of": {"face": "(1 0 -1 1)", "terminations": ["Ru, with Pt at 0.47 Å beneath it as cut", "Ru, with Ru at 0.49 Å, Ru at 0.99 Å, Ru at 1.50 Å and Pt at 1.97 Å beneath it as cut"]}, "method": {"name": "r²SCAN on a slab", "program": "dft", "known_error": "In our r²SCAN tests, work functions were 0.2 eV too low on average and up to 0.7 (37 faces of 16 crystals), and five elements' mean surface energies within 21% of measurement; compounds' are untested."}, "notes": ["The surface stress is rough: in our test on one face of a metal, it went from 0.8 to 1.9 N/m with the mesh and the thickness.", "The cut breaks 39.4 Ru–Ru (2.65 to 2.77 Å) and 21.5 Ru–Pt (2.68 to 2.72 Å) bonds per nm², for the two new faces together.", "The slab's two sides differ, so its energy and stress are their means, and any pair of numbers is in the order of the terminations.", "The slab is bare and stoichiometric. A learned potential (PET-OMat) chose its cut and starting positions, from which r²SCAN relaxed it, with its middle held. A reconstruction may have been missed, and no other thickness was tried.", "The values leave out spin–orbit coupling."], "structure": {"cell": {"a": 4.705, "c": 4.307}, "sites": [["Ru", "2c", "1/3", "2/3", 0], ["Ru", "3g", 0.3401, 0, 0.5], ["Pt", "1a", 0, 0, 0]], "relaxed_in": "r²SCAN", "starting_structure": "a calculated one from the Alexandria database", "slab": {"atoms": 30, "thickness_A": 14.8, "surface_cell": {"a": 4.71, "b": 6.38, "gamma": 68.4}}}, "values": {"mean_surface_energy_J_per_m2": 3.23, "work_function_eV": [4.66, 4.48], "mean_tensile_surface_stress_averaged_over_directions_N_per_m": 3.5, "outer_atoms_move_out_from_slab_middle_A": [{"Ru": -0.18}, {"Ru": -0.17}]}, "ground_state": {"method": "r²SCAN", "program": "dft", "energy_above_hull_meV_per_atom": 19, "magnetic_order": "none"}, "notes_on_the_results": {"notes": ["Another cut of this face gives 3.24 J/m², as the mean of its two sides.", "Another cut of this face gives 3.23 J/m²."]}, "run_times": {"this_property": ["The learned potential PET-OMat, first guess at the structure, which DFT may not use (6 atoms): 9 s on 4 vCPUs (AMD EPYC).", "The learned potential PET-OMat, screening and relaxations of candidate slabs, 3 runs (at most 112 atoms): from 32 s (1 face) to 1.9 min (13 faces) on 16 vCPUs, summing to 3.0 min.", "r²SCAN relaxation in a fixed cell, 6 runs (cell with vacuum): from 19 s (24 atoms, 64 k-points, 4 steps) to 5.2 min (60 atoms, 32 k-points, 5 steps) on 16 vCPUs, summing to 10 min.", "r²SCAN single point, 8 runs: from 13 s (24 atoms, 144 k-points, cell with vacuum) to 83 s (60 atoms, 60 k-points, cell with vacuum) on 16 vCPUs, summing to 7.7 min.", "r²SCAN single point, 3 runs (6 atoms): from 40 s (2,304 k-points) to 4.3 min (2,376 k-points) on 4 vCPUs (Intel Xeon), summing to 7.5 min.", "Together these used 6.1 vCPU-hours.", "These runs were for 6 cuts of its faces together."]}}